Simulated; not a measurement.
{"formula": "Sc6Hf3Zr", "space_group": "P2_1/m", "property": "relaxed structure and formation energy", "method": {"name": "r²SCAN", "program": "dft", "known_error": "On alloys and other crystals with few anions or none in our tests, it missed measured formation enthalpies by 0.05 eV per atom and volumes by 1.5% on average. Its competing phases and elements may have used any of our builds. Put on one zero, their energies agreed within 0.13 meV per atom in nine of ten, but about one magnetic run in fifty ended in another state."}, "notes": ["A learned potential took the relaxation's first steps, and DFT finished it. No distortion of lower symmetry was looked for, except any that an order of spins or orbitals brings, so the crystal may be unstable against one.", "The values with spin–orbit coupling rest on a further run, with no atom moved and the spins started along c. All the others leave it out.", "The hull is built from a list of measured and predicted phases of these elements, in the same method. Most of those were relaxed by a learned potential and then loosely by DFT, which in a few left the potential's cell as it was.", "In our tests the cohesive energies of 22 transition metals missed by 0.4 eV per atom on average, and a compound carries its elements' errors in proportion.", "The states at the Fermi level are averaged over about 0.1 eV.", "A label such as Sc1 counts that element's sites, in the structure's order.", "The formation energy is relative to hcp Sc (ferromagnetic in r²SCAN, unlike the real metal; the moments lower that metal by about 40 meV per Sc atom), hcp Hf and ω-Zr (lower in r²SCAN than its usual form).", "Our list of phases has no other structure of this formula, so none was compared."], "caution": "Some of these results are doubtful; see the notes after them.", "values": {"formation_energy_eV_per_atom": 0.062, "energy_above_hull_meV_per_atom": 68, "cohesive_energy_eV_per_atom": 4.83, "band_gap_eV": 0.0, "states_at_fermi_level_per_eV_per_atom": 1.07, "unenhanced_sommerfeld_coefficient_mJ_per_K2_per_mol_of_atoms": 2.52, "density_g_per_cm3": 6.31, "volume_Å3_per_atom": 23.6, "magnetic_order": "antiferromagnetic", "kind_of_order_is_decided_in_this_method": false, "net_moment_μB_per_formula_unit": 0.0, "formation_energy_with_spin_orbit_eV_per_atom": 0.06, "band_gap_with_spin_orbit_eV": 0.0, "states_at_fermi_level_with_spin_orbit_per_eV_per_atom": 1.09, "dimensions_of_bonding": 3, "is_polar": false, "nearest_neighbours_Å": {"Sc–Hf": 2.87, "Sc–Zr": 2.96, "Sc–Sc": 3.16}, "neighbours": {"Sc1": "5 Hf (1 at 3.11, 2 at 3.23 and 2 at 3.29 Å) and 8 Sc at 3.19 to 3.42 Å", "Sc2": "4 Hf (1 at 2.89, 1 at 2.93 and 2 at 3.23 Å), 1 Zr at 2.96 Å and 6 Sc (2 at 3.19, 2 at 3.22 and 2 at 3.23 Å)", "Sc3": "9 Sc at 3.16 to 3.60 Å, 2 Hf at 3.20 Å and 2 Zr at 3.32 Å", "Sc4": "3 Hf (1 at 3.08 and 2 at 3.21 Å), 8 Sc at 3.19 to 3.39 Å and 2 Zr at 3.52 Å", "Sc5": "3 Hf (1 at 3.08 and 2 at 3.16 Å), 8 Sc (2 at 3.19, 4 at 3.35 and 2 at 3.39 Å) and 1 Zr at 3.24 Å [anticuboctahedron]", "Sc6": "4 Hf (1 at 2.87, 1 at 3.09 and 2 at 3.22 Å), 2 Zr at 3.14 Å and 5 Sc (1 at 3.16, 2 at 3.19 and 2 at 3.30 Å)", "Hf1": "9 Sc at 2.93 to 3.23 Å and 2 Hf at 3.19 Å", "Hf2": "7 Sc at 2.87 to 3.29 Å and 4 Hf (2 at 3.16 and 2 at 3.19 Å)", "Hf3": "5 Sc (1 at 3.09, 2 at 3.22 and 2 at 3.23 Å), 6 Hf (2 at 3.16, 2 at 3.19 and 2 at 3.44 Å) and 2 Zr at 3.29 Å", "Zr": "8 Sc at 2.96 to 3.52 Å, 2 Zr at 3.19 Å and 2 Hf at 3.29 Å [anticuboctahedron]"}, "lowest_mixture_of_other_formulas": [{"formula": "Sc", "share_of_atoms": 0.55}, {"formula": "ScHf5", "space_group": "P-62m", "share_of_atoms": 0.3, "formation_energy_eV_per_atom": -0.006, "structure_is_from": "the Materials Project"}, {"formula": "HfZr2", "space_group": "P6/mmm", "share_of_atoms": 0.15, "formation_energy_eV_per_atom": -0.03, "structure_is_from": "OQMD"}], "energy_above_that_mixture_meV_per_atom": 68}, "structure": {"cell": {"a": 10.155, "b": 3.187, "c": 15.426, "beta": 109.03}, "sites": [["Sc", "2e", 0.0359, 0.25, 0.1031], ["Sc", "2e", 0.1504, 0.25, 0.7963], ["Sc", "2e", 0.4318, 0.25, 0.3896], ["Sc", "2e", 0.5652, 0.25, 0.1019], ["Sc", "2e", 0.6581, 0.25, 0.8154], ["Sc", "2e", 0.7529, 0.25, 0.5025], ["Hf", "2e", 0.2496, 0.25, 0.9973], ["Hf", "2e", 0.8537, 0.25, 0.6993], ["Hf", "2e", 0.9628, 0.25, 0.3959], ["Zr", "2e", 0.3367, 0.25, 0.6831]], "relaxed_in": "r²SCAN", "before_relaxation": {"source": "a calculated one from the Alexandria database", "space_group": "P2_1/m", "cell": {"a": 10.065, "b": 3.192, "c": 15.387, "beta": 108.95}, "sites": [["Sc", "2e", 0.0388, 0.25, 0.102], ["Sc", "2e", 0.1514, 0.25, 0.7974], ["Sc", "2e", 0.4314, 0.25, 0.3887], ["Sc", "2e", 0.5632, 0.25, 0.1001], ["Sc", "2e", 0.6564, 0.25, 0.8171], ["Sc", "2e", 0.7521, 0.25, 0.5026], ["Hf", "2e", 0.2489, 0.25, 0.9963], ["Hf", "2e", 0.8529, 0.25, 0.7003], ["Hf", "2e", 0.9624, 0.25, 0.3955], ["Zr", "2e", 0.3366, 0.25, 0.6817]]}}, "notes_on_the_results": {"notes": ["The magnetic order is undecided, since the lowest states are too close to rank with confidence. DFT often gives a metal weak moments that the real one lacks, so this one's may not be real."]}, "run_times": {"relaxation_and_ground_state": ["The learned potential PET-MAD, first guess at the structure, which DFT may not use (20 atoms): 11 s on 4 vCPUs (Intel Xeon).", "r²SCAN single point (20 atoms, 24 k-points, spin-polarised): 1.7 min on 4 vCPUs (Intel Xeon).", "r²SCAN single point, 39 runs: from 17 s (20 atoms, 72 k-points, light settings) to 5.8 min (40 atoms, 36 k-points, spin-polarised, light settings) on 16 vCPUs, summing to 89 min.", "r²SCAN relaxation (20 atoms, 84 k-points, spin-polarised, 5 steps): 2.8 min on 16 vCPUs (Intel Xeon).", "r²SCAN single point, 2 runs (40 atoms, 36 k-points, spin-polarised, light settings): 12 to 22 min each on 16 vCPUs.", "r²SCAN single point with band energies (40 atoms, 96 k-points, bands at 101 k-points, spin-polarised): 9.0 min on 16 vCPUs (Intel Xeon).", "r²SCAN single point with density of states (40 atoms, 27 k-points, 216-point k-mesh for the density of states, spin-polarised): 86 s on 16 vCPUs (AMD EPYC).", "r²SCAN+SOC single point with density of states (40 atoms, 27 k-points, 216-point k-mesh for the density of states): 25 min on 16 vCPUs (Intel Xeon).", "Together these used 43 vCPU-hours."]}}